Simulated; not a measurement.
{"formula": "Rb2TlNpBr6", "space_group": "P2_1/c", "property": "Mössbauer parameters", "of": {"nucleus": "237Np"}, "method": {"name": "r²SCAN", "program": "dft", "known_error": "In our tests its isomer shifts missed 6 measured ones by 6 mm/s on average, of a range of 92."}, "notes": ["The parameters are for atoms at rest. They are calculated with harder PAW data than usual. Velocities are for the γ ray of 59.54 keV. They are calculated without the U, on the structure and in the magnetic order that r²SCAN+U gave. The coupling is eQVzz, for the ground level's tabulated quadrupole moment Q of +3886 mb (Stone, IAEA, INDC(NDS)-0833, 2021).", "The isomer shift is against NpAl₂, from the density at the nucleus by a straight line that is fitted to the measured shifts of 6 sites. So few sites, of which only one is in a metal, make the known error itself unsure. The one of Np(VI) was missed by 16 mm/s when it was left out of the fit. We haven't compared this nucleus's calculated couplings with measured ones.", "Spin–orbit coupling is left out, which can move the gradients at and beside Tl and Np. In our tests it moved some heavy elements' by next to nothing, and Bi's in Bi₂Se₃ by over half.", "The gradients are those of the magnetic state, whose order, uneven filling of the orbitals or slight distortion can give a site a gradient or an asymmetry that the structure's symmetry forbids.", "The remaining notes are on the crystal's structure and ground state.", "The ground state's moments on neptunium are the spins alone, without the orbital moments that spin–orbit coupling brings. The real moments on neptunium, and their order, may be quite different, or they may vanish.", "With spin–orbit coupling a gap in r²SCAN+U is usually too narrow, so it needn't be nearer the real one than the gap without.", "r²SCAN+U can choose the wrong magnetic order, or give one to a crystal that really has none."], "caution": "The crystal's structure or ground state is in some doubt; see the notes after the results.", "values": {"sites": {"Np": {"isomer_shift_mm_per_s": 29, "quadrupole_coupling_mm_per_s": null}}}, "structure": {"cell": {"a": 7.926, "b": 8.705, "c": 13.756, "beta": 123.15}, "sites": [["Rb", "4e", 0.212, 0.0857, 0.7477], ["Tl", "2a", 0, 0, 0], ["Np", "2d", 0.5, 0, 0.5], ["Br", "4e", 0.1456, 0.1763, 0.4437], ["Br", "4e", 0.2696, 0.7146, 0.4344], ["Br", "4e", 0.3917, 0.0497, 0.264]], "relaxed_in": "r²SCAN+U (U = 1 eV on Np)", "starting_structure": "a calculated one from the Alexandria database"}, "ground_state": {"method": "r²SCAN+U", "program": "dft", "energy_above_hull_meV_per_atom": 22, "magnetic_order": "ferromagnetic", "kind_of_order_is_decided_in_this_method": false}, "notes_on_the_results": {"notes": ["At Np the calculation gives a quadrupole coupling eQVzz of −14.91 mm/s, from Vzz = −7.62 at 45° to its shortest bond (to Br) and η = 0.22, with Vzz in 10²¹ V/m².", "No quadrupole coupling is given as a value, since the f shell may be partly filled, and this calculation can't be relied on for which of its orbitals are filled.", "No hyperfine field is given, since at Np it usually comes mostly from the 5f electrons' orbital moment, which needs spin–orbit coupling.", "The remaining notes are on the crystal's structure and ground state.", "The magnetic order is undecided, since the lowest states are too close to rank with confidence. The spins lie 7.9 Å or more apart and hardly couple, so they would be paramagnetic at all but the lowest temperatures.", "The electrons with a U may settle in several states, and this is the lowest that a search found in this cell."]}, "run_times": {"this_property": ["r²SCAN single point (20 atoms, 12 k-points, spin-polarised): 91 s on 4 vCPUs (Intel Xeon).", "r²SCAN single point (20 atoms, 60 k-points, spin-polarised): 94 s on 16 vCPUs (Intel Xeon).", "r²SCAN single point with electric field gradients (20 atoms, 60 k-points, spin-polarised, 800 eV cutoff): 5.5 min on 16 vCPUs (Intel Xeon).", "Together these used 2.0 vCPU-hours."]}}